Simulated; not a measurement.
{"formula": "C6H6CdN4O4", "space_group": "P-1", "property": "band gap under pressure", "method": {"name": "r²SCAN+rVV10, from cells of slightly less and more volume with the shape and atoms relaxed, at 0 K", "program": "dft", "known_error": "In our tests of r²SCAN on nine mostly stiff crystals without moments, the gap's dE/d ln V was on average 1.0 eV from the measured one and its dE/dP 7 meV per GPa, though a soft crystal's error per GPa can be many times that."}, "notes": ["Its molecules, chains or layers are only weakly bound to one another, so the modulus, and any slope per GPa, is rough.", "The remaining notes are on the crystal's structure and ground state.", "r²SCAN makes azides too stable beside N₂. So an azide can seem stable though the real one would release energy by giving off N₂.", "The gap in r²SCAN+rVV10 is typically 20 to 30% too narrow, by our tests."], "caution": "The crystal's structure or ground state is in some doubt; see the notes after the results.", "values": {"gap_slope_with_pressure_meV_per_GPa": -71.5, "gap_slope_with_log_volume_eV": 1.15, "least_direct_gap_slope_with_log_volume_eV": 1.15, "hydrostatic_bulk_modulus_GPa": 16.1}, "structure": {"cell": {"a": 6.56, "b": 7.798, "c": 9.325, "alpha": 98.6, "beta": 99.16, "gamma": 106.94}, "sites": [["Cd", "1a", 0, 0, 0], ["Cd", "1c", 0, 0.5, 0], ["C", "2i", 0.1487, 0.3312, 0.2794], ["C", "2i", 0.1889, 0.2664, 0.5365], ["C", "2i", 0.2077, 0.3937, 0.4453], ["C", "2i", 0.2285, 0.3232, 0.6881], ["C", "2i", 0.2759, 0.5789, 0.512], ["C", "2i", 0.3111, 0.6313, 0.664], ["O", "2i", 0.0484, 0.1626, 0.2309], ["O", "2i", 0.2007, 0.4517, 0.2039], ["O", "2i", 0.3108, 0.5549, 0.8939], ["O", "2i", 0.3598, 0.1327, 0.988], ["N", "2i", 0.1185, 0.7968, 0.1213], ["N", "2i", 0.2917, 0.8626, 0.2057], ["N", "2i", 0.2828, 0.5035, 0.7492], ["N", "2i", 0.4596, 0.9285, 0.2864], ["H", "2i", 0.145, 0.1221, 0.4886], ["H", "2i", 0.2174, 0.234, 0.7665], ["H", "2i", 0.2997, 0.6833, 0.4459], ["H", "2i", 0.3589, 0.7719, 0.7231], ["H", "2i", 0.4022, 0.0816, 0.9007], ["H", "2i", 0.4697, 0.2549, 0.0296]], "relaxed_in": "r²SCAN+rVV10", "starting_structure": "a measured one from the Crystallography Open Database"}, "ground_state": {"method": "r²SCAN+rVV10", "program": "dft", "energy_above_hull_meV_per_atom": 327, "band_gap_eV": 2.71, "magnetic_order": "none"}, "notes_on_the_results": {"notes": ["With 2% less and more volume (steps of 0.02 in ln V), and the shape and atoms relaxed, the pressure changes by +0.31 and −0.33 GPa, which is a bulk modulus of 16.1 GPa. Each 1% of volume changes a by 0.65%, b by 0.51% and c by 0.09%, and the angles too.", "The r²SCAN+rVV10 gap changes by −23 meV when squeezed and by +23 meV when stretched, so dE/d ln V is 1.15 eV and dE/dP is −71.5 meV per GPa.", "The least direct gap changes by −22 meV when squeezed and by +24 meV when stretched, so its dE/d ln V is 1.15 eV and its dE/dP is −71.5 meV per GPa.", "The remaining notes are on the crystal's structure and ground state.", "The crystal's relaxation moved far from the starting structure."]}, "run_times": {"this_property": ["r²SCAN+rVV10 relaxation in a fixed cell, 11 runs (42 atoms, 96 k-points): from 21 s (1 step) to 87 s (7 steps) on 16 vCPUs, summing to 12 min.", "r²SCAN+rVV10 single point with band energies, 3 runs (42 atoms, 24 k-points): from 9 s (bands at 32 k-points) to 21 s (bands at 80 k-points) on 16 vCPUs (AMD EPYC), summing to 41 s.", "Together these used 3.2 vCPU-hours."]}}